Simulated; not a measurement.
{"formula": "CsICl6", "space_group": "C2/c", "property": "band gap under pressure", "method": {"name": "r²SCAN+rVV10, from cells of slightly less and more volume with the shape and atoms relaxed, at 0 K", "program": "dft", "known_error": "In our tests of r²SCAN on nine mostly stiff crystals without moments, the gap's dE/d ln V was on average 1.0 eV from the measured one and its dE/dP 7 meV per GPa, though a soft crystal's error per GPa can be many times that."}, "notes": ["The slopes leave out spin–orbit coupling, which can change them.", "The remaining notes are on the crystal's structure and ground state.", "The gap of a halide in r²SCAN+rVV10 is typically 25 to 35% too narrow, by our tests.", "With spin–orbit coupling a gap in r²SCAN+rVV10 is usually too narrow, so it needn't be nearer the real one than the gap without."], "caution": "Some of these results are doubtful; see the notes after them.", "structure": {"cell": {"a": 12.303, "b": 6.361, "c": 12.362, "beta": 101.4}, "sites": [["Cs", "4e", 0, 0.1044, 0.25], ["I", "4c", 0.25, 0.25, 0], ["Cl", "8f", 0.0727, 0.3936, 0.891], ["Cl", "8f", 0.1477, 0.0701, 0.5385], ["Cl", "8f", 0.2129, 0.4215, 0.1708]], "relaxed_in": "r²SCAN+rVV10", "starting_structure": "a guess, made by putting other elements into another crystal's structure, and relaxing or resizing it with learned potentials"}, "values": {"gap_slope_with_pressure_meV_per_GPa": -79.9, "gap_slope_with_log_volume_eV": 1.11, "least_direct_gap_slope_with_log_volume_eV": 0.75, "hydrostatic_bulk_modulus_GPa": 13.8}, "ground_state": {"method": "r²SCAN+rVV10", "program": "dft", "energy_above_hull_meV_per_atom": 0, "band_gap_eV": 2.5, "band_gap_with_spin_orbit_eV": 2.19, "magnetic_order": "none"}, "notes_on_the_results": {"notes": ["With 2% less and more volume (steps of 0.02 in ln V), and the shape and atoms relaxed, the pressure changes by +0.29 and −0.26 GPa, which is a bulk modulus of 13.8 GPa. Each 1% of volume changes a by 0.29%, b by 0.42% and c by 0.31%, and the angles too.", "The r²SCAN+rVV10 gap changes by −23 meV when squeezed and by +22 meV when stretched, so dE/d ln V is 1.11 eV and dE/dP is −79.9 meV per GPa.", "The least direct gap changes by −14 meV when squeezed and by +16 meV when stretched, so its dE/d ln V is 0.75 eV and its dE/dP is −53.9 meV per GPa.", "A slope of under 1 eV in the volume is within the method's error, so even its sign is unsure.", "The remaining notes are on the crystal's structure and ground state.", "Learned potentials relaxed some other structures of this formula and put them higher, and DFT didn't calculate them, so one may still be lower."]}, "run_times": {"this_property": ["r²SCAN+rVV10 relaxation in a fixed cell, 9 runs (16 atoms, 80 k-points): from 10 s (1 step) to 38 s (4 steps) on 16 vCPUs (Intel Xeon), summing to 3.3 min.", "r²SCAN+rVV10 single point with band energies, 3 runs (16 atoms, 24 k-points, bands at 32 k-points): 8 to 20 s each on 16 vCPUs (Intel Xeon), summing to 38 s.", "Together these used 63 vCPU-minutes."]}}